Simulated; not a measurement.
{"formula": "MgNiPdO4", "space_group": "Imma", "property": "band gap", "method": {"name": "HSE06, without phonons or spin–orbit coupling", "program": "dft", "known_error": "In our tests on 44 magnetic insulators of 3d metals, HSE06 missed the measured gap, mostly an edge of absorption, by 0.7 eV on average, and was usually too wide."}, "notes": ["Whether the gap is direct is judged in the zone of the magnetic cell, which is twice as large as the crystal's primitive cell and folds its bands.", "HSE06 can hold up moments and open a false gap in a compound that is really a metal, as many with one d electron or a mixed valence are.", "The remaining notes are on the crystal's structure and ground state.", "r²SCAN+U can choose the wrong magnetic order, or give one to a crystal that really has none."], "values": {"band_gap_eV": 1.43, "gap_type": "direct", "least_direct_gap_eV": 1.43, "sizes_of_the_largest_moments_within_atomic_spheres_μB": {"Ni": 1.71}}, "structure": {"cell": {"a": 5.896, "b": 6.024, "c": 8.585}, "sites": [["Mg", "4e", 0, 0.25, 0.6405], ["Ni", "4c", 0.25, 0.25, 0.25], ["Pd", "4a", 0, 0, 0], ["O", "8h", 0, 0.0179, 0.2331], ["O", "8i", 0.2276, 0.25, 0.0038]], "relaxed_in": "r²SCAN+U (U = 2.4 eV on Ni)", "starting_structure": "a calculated one from the Alexandria database"}, "ground_state": {"method": "r²SCAN+U", "program": "dft", "energy_above_hull_meV_per_atom": 10, "band_gap_eV": 0.28, "magnetic_order": "antiferromagnetic"}, "run_times": {"this_property": ["HSE06 single point with band energies, 2 runs (28 atoms, 24 k-points, spin-polarised): 61 s (bands at 4 k-points) and 72 s (bands at 5 k-points) on 16 vCPUs (AMD EPYC)."]}}